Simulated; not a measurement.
{"formula": "YPTeS3", "space_group": "P-1", "property": "one free layer's structure and bands, and the energy to peel it off the crystal", "method": {"name": "r²SCAN+rVV10, with HSE06 for the gap that is marked so", "program": "dft", "known_error": "In our tests its exfoliation energies lay within the wide scatter of measurements for three crystals and 35% under the one measurement for a fourth, the gaps of 11 monolayers were on average a fifth narrower than tunnelling spectra give on a substrate (which itself narrows them), and the ionisation energies of three dichalcogenides were within 0.15 eV of the usual values on a substrate, so that with the narrow gaps their affinities came out 0.4 to 0.6 eV too large, while wide-gap BN's ionisation energy was 1.5 eV too small. Those tests were all without HSE06."}, "notes": ["Here k is in the reciprocal vectors of the layer's cell.", "The layer's other figures leave out spin–orbit coupling.", "The shortest contact between the crystal's layers is Te–S.", "The layer was relaxed with about 14 Å of vacuum between its images, keeping its symmetry, and wasn't tested for distortions or unstable vibrations. Its cell is converged to about 0.3% by its stress, with any steps made between relaxations in fixed cells.", "The space group and the ground state are the bulk crystal's, as are the sizes of the errors in the later notes, though their warnings about the method hold for the layer too.", "The remaining notes are on the crystal's structure and ground state.", "Without spin–orbit coupling, a narrow gap in r²SCAN+rVV10 of a compound of Sb, Te, Hg or Tl can be too wide as well as too narrow."], "caution": "Some of these results are doubtful; see the notes after them.", "values": {"exfoliation_energy_meV_per_Å2": 13.3, "exfoliation_energy_meV_per_atom": 48, "layer_band_gap_eV": 1.68, "layer_gap_is_direct": false, "layer_least_direct_gap_eV": 1.83, "layer_valence_top_at": "k = (0.5, 0)", "layer_conduction_bottom_at": "Γ", "layer_band_gap_hse06_eV": 2.25, "layer_band_gap_with_spin_orbit_eV": 1.64, "layer_ionisation_energy_eV": 6.01, "layer_electron_affinity_eV": 4.34, "layer_magnetic_order": "none", "layer_thickness_between_outermost_nuclei_Å": 6.06, "layer_strain_when_freed_percent": {"least": -2.0, "greatest": 0.1}, "layer_spacing_in_the_crystal_Å": 7.41, "shortest_contact_between_layers_Å": 3.64}, "structure": {"free_layer": {"layer_group_in_its_standard_setting": "p-1", "cell": {"a": 6.606, "b": 6.498, "gamma": 98.6}, "columns": ["element", "x", "y", "height_Å"], "atoms": [["Y", 0.2089, 0.7895, -0.435], ["Y", 0.7911, 0.2105, 0.435], ["P", 0.7151, 0.7519, -1.48], ["P", 0.2849, 0.2481, 1.48], ["Te", 0.4368, 0.7264, -3.03], ["Te", 0.5632, 0.2736, 3.03], ["S", 0.9341, 0.0086, -1.795], ["S", 0.8859, 0.5111, -1.609], ["S", 0.3905, 0.2253, -0.459], ["S", 0.6096, 0.7747, 0.459], ["S", 0.1141, 0.4889, 1.609], ["S", 0.0659, 0.9914, 1.795]], "relaxed_in": "r²SCAN+rVV10"}, "bulk_crystal": {"cell": {"a": 6.617, "b": 6.625, "c": 7.436, "alpha": 87.25, "beta": 86.16, "gamma": 80.77}, "sites": [["Y", "2i", 0.2035, 0.2022, 0.0548], ["P", "2i", 0.305, 0.7577, 0.8054], ["Te", "2i", 0.3974, 0.2755, 0.3997], ["S", "2i", 0.0886, 0.0142, 0.7557], ["S", "2i", 0.1291, 0.5269, 0.7919], ["S", "2i", 0.3881, 0.7768, 0.067]], "relaxed_in": "r²SCAN+rVV10", "starting_structure": "a calculated one from the Open Quantum Materials Database"}}, "ground_state": {"method": "r²SCAN+rVV10", "program": "dft", "energy_above_hull_meV_per_atom": 104, "magnetic_order": "none"}, "notes_on_the_results": {"notes": ["Where the edges lie is less sure than the gap, since other valleys may come close.", "In HSE06, by the DFT code, at the same positions and without spin–orbit coupling, the layer's gap is 2.25 eV, indirect by 0.16 eV. The crystal's gap in HSE06 is 1.57 eV.", "In the DFT code's r²SCAN+rVV10, the layer's gap is 1.64 eV with spin–orbit coupling and 1.68 eV without."]}, "run_times": {"this_property": ["r²SCAN+rVV10 single point, 10 runs (12 atoms, 4×4×4 k-mesh): 6 to 9 s each on 16 vCPUs (AMD EPYC), summing to 73 s.", "r²SCAN+rVV10 single point, 3 runs (12 atoms, cell with vacuum): from 17 s (16 k-points) to 18 s (9 k-points) on 4 vCPUs, summing to 52 s.", "r²SCAN+rVV10 relaxation in a fixed cell, 5 runs (12 atoms, 16 k-points, cell with vacuum): from 12 s to 14 s (both of those: 5 steps) on 16 vCPUs (AMD EPYC), summing to 65 s.", "r²SCAN+rVV10 single point with band energies, 4 runs (12 atoms, cell with vacuum): from 13 s (12 k-points, bands at 44 k-points) to 17 s (16 k-points, bands at 44 k-points) on 16 vCPUs (AMD EPYC), summing to 62 s.", "HSE06 single point with band energies, 2 runs (12 atoms): 18 s (12 k-points, bands at 2 k-points, cell with vacuum) and 21 s (48 k-points, bands at 3 k-points) on 32 vCPUs (AMD EPYC).", "r²SCAN+rVV10+SOC single point with band energies (12 atoms, 9 k-points, bands at 15 k-points, cell with vacuum): 20 s on 16 vCPUs (AMD EPYC).", "Together these used 83 vCPU-minutes."]}}